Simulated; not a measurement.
{"material": "amorphous SiO₂/largely crystalline HfO₂ with an oxide layer of 50% Po and 50% Zr", "family": "dipole layers between amorphous silica and largely crystalline hafnia", "design": {"dopant": "Zr", "codopant": "Po", "share": 50}, "added_cations_1e14_per_cm2": {"Po": 3.63, "Zr": 3.63}, "method": "Learned potentials made this structure. NEP89 quenched the two films, and PET-MAD relaxed them, and then, with every mass set to 25 u, melted the middle of the stack at 5000 K, held it at 3200 K for 4.5 ps, cooled it to 1400 K in 9 ps and then to 100 K, and relaxed it. r²SCAN at 500 eV (PAW, Γ point, dipole correction) then relaxed it for up to 12 steps, towards 0.12 eV/Å. Atoms tagged 0 stayed where the potentials put them, and those tagged 2 moved as one body. The undoped stacks' and crystalline oxides' values were calculated beforehand in the DFT code, with the same PAW files. A threshold shift is the vacuum step of a blank, which is the same stack with a layer of HfO₂, less this stack's.", "check_against_measurements": "This method missed its check: for six elements, differences between mean shifts were 0.32 V off, where 0.25 was allowed and predicting no change gives 0.44. That supports a large change's direction, and not its size. The other quantities are unchecked. No measured shift was compared for Po. No measured shift was compared for Zr.", "limits": "There is no silicon channel, gate metal or fixed charge, and the layer was put at the interface by hand. The potentials have no explicit long-range electrostatics. PET-MAD's energies favour large dipoles more than r²SCAN's do, so it probably exaggerates differences between layers. The slab's free faces can set its gap. The melt's height is fixed by an assumed volume for each oxide, which the added thickness mostly repeats.", "note": "This is one small glass. Its step scatters from glass to glass by 0.6 to 1.2 V, depending on the layer, so only the mean of many is a prediction. A state's shares are as the DFT code divides it among the atoms, and another division would give other shares.", "zero_of_the_shifts": "The blank only adds HfO₂ to HfO₂, which should shift nothing, yet its vacuum step lies 0.26 ± 0.05 V from that of the stack with no layer, for an unknown cause. So the zero of these shifts is unsure by about that much, and those from the blank were mostly more negative than the measured ones.", "threshold_shift_of_all_cells_V": {"mean": -0.656, "standard_error": 0.065, "cells": 125, "mean_from_the_stack_with_no_layer": -0.385}, "r2SCAN": {"vacuum_step_hafnia_less_silica_eV": 0.144, "slab_gap_eV": 1.672, "highest_filled_state_shares": {"Si": 0.0, "O": 0.95, "Hf": 0.04, "Po": 0.01, "Zr": 0.0}, "lowest_empty_state_shares": {"Si": 0.03, "O": 0.45, "Hf": 0.02, "Po": 0.49, "Zr": 0.01}, "threshold_shift_V": -1.549, "largest_force_left_eV_per_angstrom": 0.991, "dopants": {"Po": {"effective_coordination_number": 3.81, "oxygen_bond_angstrom": 2.1, "share_of_its_oxygens_on_Si": 0.44, "share_of_its_oxygens_on_Hf": 0.56}, "Zr": {"effective_coordination_number": 5.16, "oxygen_bond_angstrom": 2.085, "share_of_its_oxygens_on_Si": 0.25, "share_of_its_oxygens_on_Hf": 0.75}}, "Si_O_Si_bridges": 41, "oxygens_on_one_Si": 14, "O_O_bonds": 0}, "structure_from_the_learned_potentials": {"cell_angstrom": [10.5, 10.5, 29.0], "elements": "Si O Si O O Si Si O Si O O O O Si O Si O O O O Si O Si O O Si Si Si O O O O Si O O Si O O O Si O O O Si O Si O O O O O O O Si Si O O O O O O O Si Si Si O Si O O Si O O O Hf O O O Hf Hf O Hf O O O O O O O O O O Hf O O O Hf O O O Hf O O O O O Hf O O O Hf O Hf O Hf Hf O Hf O O O O O Hf Hf O Hf Hf O O O Hf O Hf Hf O O Hf O O O Hf O Hf Hf O Po O O Po O Zr O Po O Zr O O O O O O O O O Zr Po O Zr", "tags": "000011000110111111111010000111101010110101001101010011001110000000001100122111212212122122211111112122112221221221221211122211112212211221222111111111111111111111111111", "positions_angstrom": [[4.75, 7.036, 8.486], [2.42, 5.132, 5.74], [0.911, 1.338, 6.005], [9.968, 1.146, 5.236], [8.476, 1.66, 11.741], [7.287, 5.609, 9.175], [4.015, 5.354, 6.118], [6.361, 6.863, 8.696], [9.177, 10.267, 5.669], [10.301, 7.591, 9.76], [2.717, 2.072, 17.377], [8.077, 5.046, 7.839], [2.226, 6.92, 11.73], [5.666, 0.239, 13.791], [6.368, 4.641, 10.113], [0.862, 9.071, 14.723], [2.847, 4.288, 10.14], [0.796, 3.684, 15.751], [4.419, 0.275, 9.035], [2.035, 9.055, 9.05], [1.726, 4.856, 9.144], [4.184, 5.686, 7.727], [3.535, 9.479, 9.562], [8.884, 2.545, 7.951], [4.571, 6.675, 5.33], [6.017, 2.934, 6.093], [1.333, 4.062, 6.334], [6.924, 1.405, 11.352], [1.798, 9.106, 13.309], [7.235, 4.743, 12.768], [3.25, 9.815, 11.182], [9.097, 10.41, 7.309], [1.304, 5.957, 12.696], [2.568, 8.235, 5.349], [3.177, 2.308, 12.007], [8.727, 3.839, 6.978], [9.105, 9.641, 12.017], [6.827, 1.158, 9.747], [7.56, 3.459, 5.888], [9.94, 6.162, 10.476], [10.188, 4.301, 6.34], [0.494, 2.559, 18.299], [1.618, 2.688, 5.499], [0.97, 7.788, 8.702], [1.883, 6.426, 8.726], [9.668, 0.548, 11.391], [4.386, 8.223, 7.426], [6.044, 2.662, 11.745], [6.209, 0.022, 7.345], [9.765, 0.646, 9.741], [0.701, 8.116, 7.167], [10.209, 9.089, 5.149], [0.216, 4.891, 9.808], [3.146, 3.877, 11.69], [6.171, 10.5, 5.715], [0.667, 1.459, 7.605], [8.365, 6.098, 10.274], [6.315, 0.218, 12.275], [4.281, 7.95, 9.808], [5.818, 1.536, 5.254], [7.659, 10.104, 5.139], [1.819, 3.884, 7.855], [4.148, 8.184, 5.803], [5.887, 1.155, 8.455], [1.2, 8.951, 5.863], [4.926, 4.071, 5.7], [9.696, 1.158, 8.195], [5.078, 9.391, 5.214], [10.283, 6.144, 12.068], [6.103, 4.268, 11.705], [1.77, 10.483, 5.875], [5.759, 2.565, 7.664], [1.232, 10.283, 17.568], [4.318, 2.587, 23.437], [0.318, 9.591, 21.848], [4.365, 7.48, 16.777], [7.649, 10.152, 17.002], [4.784, 10.038, 19.968], [6.984, 7.837, 22.334], [7.116, 7.928, 20.312], [4.32, 6.086, 23.436], [3.175, 0.838, 23.858], [9.471, 0.155, 19.399], [5.617, 7.836, 23.806], [4.444, 10.079, 16.318], [0.32, 6.089, 21.848], [5.568, 9.59, 21.85], [6.635, 0.78, 20.187], [0.365, 4.337, 23.803], [8.094, 2.587, 22.045], [8.096, 6.088, 22.043], [0.773, 5.575, 16.024], [5.827, 9.344, 18.51], [0.83, 0.182, 14.854], [1.633, 4.354, 20.147], [2.986, 9.09, 17.14], [1.382, 6.329, 14.226], [9.846, 8.449, 14.611], [8.424, 4.338, 23.856], [0.516, 6.059, 19.451], [5.565, 2.589, 21.85], [3.176, 7.838, 23.858], [4.124, 3.812, 18.964], [9.308, 5.491, 14.852], [0.315, 2.586, 21.845], [9.57, 2.586, 23.433], [3.174, 4.338, 23.861], [7.31, 7.342, 15.3], [5.616, 4.336, 23.806], [9.572, 9.587, 23.436], [4.146, 1.398, 19.774], [9.569, 6.086, 23.433], [0.368, 0.839, 23.805], [6.378, 6.191, 19.572], [1.733, 4.338, 22.332], [2.846, 9.588, 22.046], [4.05, 5.519, 17.686], [5.568, 6.087, 21.849], [5.641, 2.06, 17.436], [1.448, 7.722, 20.215], [9.452, 4.758, 19.689], [8.426, 0.84, 23.861], [4.32, 9.588, 23.435], [6.983, 0.838, 22.335], [9.786, 8.117, 19.06], [0.767, 9.63, 19.502], [6.07, 8.712, 16.587], [4.552, 6.564, 19.328], [2.843, 2.588, 22.047], [2.847, 6.087, 22.046], [2.458, 2.597, 19.349], [5.616, 0.839, 23.807], [1.732, 0.837, 22.331], [4.192, 2.387, 16.05], [7.337, 7.454, 17.832], [8.095, 9.588, 22.052], [1.735, 7.838, 22.332], [1.598, 0.914, 20.246], [8.426, 7.835, 23.86], [0.367, 7.839, 23.804], [6.982, 4.338, 22.332], [6.25, 5.228, 17.702], [5.824, 2.615, 19.444], [0.901, 1.711, 16.338], [0.539, 1.019, 12.071], [3.526, 8.297, 12.517], [9.321, 1.888, 15.741], [9.793, 5.933, 17.349], [9.497, 2.704, 19.696], [5.87, 1.517, 14.767], [2.255, 0.914, 13.124], [7.87, 2.547, 18.363], [8.699, 3.714, 14.123], [4.108, 10.311, 13.572], [7.509, 1.62, 16.601], [4.062, 4.296, 16.058], [3.116, 9.309, 19.098], [1.934, 5.835, 17.743], [4.552, 4.676, 12.063], [6.727, 4.278, 20.239], [1.86, 4.454, 12.51], [1.611, 8.242, 15.867], [6.533, 9.483, 14.452], [2.598, 1.899, 14.816], [8.105, 9.231, 19.014], [8.161, 8.304, 13.537], [7.416, 3.821, 15.659], [7.894, 5.859, 16.611]]}, "structure_after_r2SCAN": {"cell_angstrom": [10.5, 10.5, 29.0], "elements": "Si O Si O O Si Si O Si O O O O Si O Si O O O O Si O Si O O Si Si Si O O O O Si O O Si O O O Si O O O Si O Si O O O O O O O Si Si O O O O O O O Si Si Si O Si O O Si O O O Hf O O O Hf Hf O Hf O O O O O O O O O O Hf O O O Hf O O O Hf O O O O O Hf O O O Hf O Hf O Hf Hf O Hf O O O O O Hf Hf O Hf Hf O O O Hf O Hf Hf O O Hf O O O Hf O Hf Hf O Po O O Po O Zr O Po O Zr O O O O O O O O O Zr Po O Zr", "tags": "000011000110111111111010000111101010110101001101010011001110000000001100122111212212122122211111112122112221221221221211122211112212211221222111111111111111111111111111", "positions_angstrom": [[4.75, 7.036, 8.486], [2.42, 5.132, 5.74], [0.911, 1.338, 6.005], [9.968, 1.146, 5.236], [8.432, 1.847, 11.687], [7.285, 5.62, 9.154], [4.015, 5.354, 6.118], [6.361, 6.863, 8.696], [9.177, 10.267, 5.669], [10.277, 7.59, 9.724], [2.574, 2.787, 17.144], [8.077, 5.046, 7.839], [2.18, 7.214, 11.592], [5.498, 0.663, 13.666], [6.35, 4.669, 10.058], [0.604, 9.582, 14.668], [2.882, 4.424, 10.112], [0.387, 4.405, 15.407], [4.442, 0.25, 9.055], [2.041, 9.047, 9.055], [1.719, 4.882, 9.12], [4.184, 5.686, 7.727], [3.552, 9.443, 9.592], [8.884, 2.545, 7.951], [4.571, 6.675, 5.33], [6.017, 2.934, 6.093], [1.333, 4.062, 6.334], [6.88, 1.612, 11.312], [1.532, 9.476, 13.233], [7.256, 5.042, 12.686], [3.275, 9.81, 11.196], [9.097, 10.41, 7.309], [1.343, 6.215, 12.591], [2.568, 8.235, 5.349], [3.215, 2.554, 11.979], [8.727, 3.839, 6.978], [9.076, 9.85, 12.01], [6.828, 1.277, 9.726], [7.56, 3.459, 5.888], [9.925, 6.168, 10.449], [10.188, 4.301, 6.34], [0.342, 3.287, 18.042], [1.618, 2.688, 5.499], [0.97, 7.788, 8.702], [1.863, 6.429, 8.668], [9.618, 0.746, 11.365], [4.386, 8.223, 7.426], [6.025, 2.866, 11.752], [6.209, 0.022, 7.345], [9.733, 0.692, 9.727], [0.701, 8.116, 7.167], [10.209, 9.089, 5.149], [0.218, 4.899, 9.796], [3.213, 4.121, 11.674], [6.171, 10.5, 5.715], [0.667, 1.459, 7.605], [8.359, 6.107, 10.249], [6.177, 0.433, 12.169], [4.287, 7.926, 9.79], [5.818, 1.536, 5.254], [7.659, 10.104, 5.139], [1.819, 3.884, 7.855], [4.148, 8.184, 5.803], [5.887, 1.155, 8.455], [1.2, 8.951, 5.863], [4.926, 4.071, 5.7], [9.696, 1.158, 8.195], [5.078, 9.391, 5.214], [10.296, 6.199, 12.032], [6.139, 4.47, 11.699], [1.77, 10.483, 5.875], [5.759, 2.565, 7.664], [1.068, 10.978, 17.311], [4.19, 3.349, 23.178], [0.19, 10.353, 21.59], [4.183, 8.13, 16.492], [7.482, 10.818, 16.838], [4.608, 10.793, 19.757], [6.856, 8.599, 22.075], [6.925, 8.68, 20.081], [4.193, 6.848, 23.177], [3.047, 1.6, 23.6], [9.326, 0.936, 19.148], [5.489, 8.598, 23.548], [4.228, 10.733, 16.156], [0.192, 6.851, 21.59], [5.441, 10.352, 21.591], [6.493, 1.494, 19.916], [0.237, 5.099, 23.544], [7.966, 3.349, 21.786], [7.969, 6.85, 21.784], [0.638, 6.32, 15.871], [5.616, 10.013, 18.316], [0.705, 0.681, 14.715], [1.484, 5.087, 19.898], [2.821, 9.705, 16.974], [1.492, 6.816, 14.051], [9.558, 9.054, 14.662], [8.297, 5.1, 23.598], [0.344, 6.75, 19.252], [5.438, 3.35, 21.591], [3.048, 8.6, 23.599], [3.992, 4.518, 18.706], [9.163, 6.328, 14.686], [0.187, 3.348, 21.587], [9.442, 3.348, 23.174], [3.046, 5.1, 23.602], [6.962, 7.795, 15.158], [5.488, 5.098, 23.547], [9.445, 10.348, 23.178], [4.004, 2.146, 19.535], [9.441, 6.848, 23.175], [0.24, 1.6, 23.547], [6.182, 6.936, 19.373], [1.605, 5.1, 22.074], [2.718, 10.35, 21.788], [3.951, 6.145, 17.401], [5.441, 6.849, 21.59], [5.52, 2.752, 17.184], [1.295, 8.448, 19.94], [9.31, 5.435, 19.513], [8.299, 1.601, 23.602], [4.192, 10.35, 23.176], [6.855, 1.6, 22.076], [9.587, 8.899, 18.882], [0.587, 10.354, 19.314], [5.898, 9.333, 16.439], [4.363, 7.253, 19.02], [2.716, 3.35, 21.789], [2.719, 6.848, 21.788], [2.319, 3.335, 19.103], [5.488, 1.601, 23.549], [1.605, 1.599, 22.072], [4.059, 2.983, 15.803], [7.172, 8.132, 17.658], [7.967, 10.35, 21.794], [1.607, 8.599, 22.073], [1.432, 1.668, 19.983], [8.298, 8.597, 23.601], [0.239, 8.601, 23.546], [6.854, 5.099, 22.073], [6.104, 5.877, 17.504], [5.704, 3.355, 19.21], [0.772, 2.273, 16.187], [0.494, 1.316, 11.957], [3.212, 8.538, 12.718], [9.226, 2.424, 15.526], [9.696, 6.675, 17.245], [9.4, 3.386, 19.51], [5.658, 2.025, 14.527], [2.147, 1.289, 13.077], [7.758, 3.231, 18.196], [8.923, 4.336, 14.18], [3.943, 10.664, 13.503], [7.4, 2.295, 16.457], [3.967, 4.896, 15.762], [2.928, 10.063, 18.882], [1.834, 6.422, 17.492], [4.59, 4.932, 12.031], [6.579, 5.023, 19.99], [1.953, 4.736, 12.506], [1.346, 8.716, 15.798], [6.436, 9.997, 14.386], [2.365, 2.476, 14.661], [7.914, 10.004, 18.826], [7.991, 8.679, 13.49], [7.532, 4.438, 15.598], [7.778, 6.487, 16.502]]}, "run_times": ["melt and quench of 2 cells with the learned potential PET-MAD, 64 runs (168 atoms): 2,238 to 5,325 s each on 4 vCPUs (AMD EPYC, Intel Xeon).", "r²SCAN relaxation, 127 runs (168 atoms): 553 to 5,381 s each on 16 vCPUs (AMD EPYC, Intel Xeon).", "HSE06 single point, 4 runs (168 atoms): 785 to 1,457 s each on 16 vCPUs (AMD EPYC, Intel Xeon)."]}